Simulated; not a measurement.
{"formula": "Sr4AlNbO8", "space_group": "P2_1/c", "property": "relaxed structure and formation energy", "method": {"name": "r²SCAN", "program": "dft", "known_error": "On oxides and halides in our tests, it missed measured formation enthalpies by 0.07 eV per atom and volumes by 1% on average. Its competing phases and elements may have used any of our builds. Put on one zero, their energies agreed within 0.13 meV per atom in nine of ten, but about one magnetic run in fifty ended in another state."}, "notes": ["A learned potential took the relaxation's first steps, and DFT finished it. No distortion of lower symmetry was looked for, except any that an order of spins or orbitals brings, so the crystal may be unstable against one.", "The hull is built from a list of measured and predicted phases of these elements, in the same method. Most of those were relaxed by a learned potential and then loosely by DFT, which in a few left the potential's cell as it was.", "In our tests the cohesive energies of 22 transition metals missed by 0.4 eV per atom on average, and a compound carries its elements' errors in proportion.", "A label such as Sr1 counts that element's sites, in the structure's order.", "The formation energy is relative to fcc Sr (ferromagnetic in r²SCAN, unlike the real metal; the moments lower that metal by about 8 meV per Sr atom), fcc Al, bcc Nb and O₂ molecules.", "Our list of phases has no other structure of this formula, so none was compared.", "In a wide-gap oxide of Ti, V, Nb, Ta, Mo or W, the gap in r²SCAN is typically 0 to 15% below the measured edge of absorption, by our tests."], "values": {"formation_energy_eV_per_atom": -3.199, "energy_above_hull_meV_per_atom": 5, "cohesive_energy_eV_per_atom": 6.05, "band_gap_eV": 3.57, "gap_is_direct": false, "least_direct_gap_eV": 3.58, "density_g_per_cm3": 4.87, "volume_Å3_per_atom": 14.58, "magnetic_order": "none", "dimensions_of_bonding": 3, "is_polar": false, "nearest_neighbours_Å": {"Al–O": 1.75, "Nb–O": 1.89, "Sr–O": 2.38}, "neighbours": {"Sr1": "8 O at 2.41 to 2.83 Å [1 more O at 3.17 Å]", "Sr2": "7 O at 2.38 to 2.92 Å [1 more O at 3.43 Å]", "Sr3": "11 O at 2.58 to 3.27 Å and 1 Al at 3.28 Å [1 more O at 3.85 Å]", "Sr4": "6 O at 2.41 to 2.60 Å [2 more O at 3.47 to 3.52 Å]", "Al": "4 O at 1.75 to 1.80 Å [AlO₄ tetrahedron, angles 106 to 117°]", "Nb": "6 O at 1.89 to 2.12 Å [NbO₆ octahedron, uneven bonds, angles 84 to 96°]", "O1": "2 Nb at 2.05 and 2.09 Å (171° apart) and 4 Sr at 2.56 to 3.12 Å", "O2": "1 Al at 1.80 Å, 1 Nb at 2.12 Å (Al–O–Nb 161°) and 3 Sr (1 at 2.59, 1 at 2.70 and 1 at 2.96 Å)", "O3": "1 Al at 1.77 Å and 4 Sr at 2.51 to 2.83 Å", "O4 and O8": "1 Al at 1.75 to 1.76 Å and 3 Sr at 2.38 to 2.59 Å", "O5, O6 and O7": "1 Nb at 1.89 to 1.94 Å and 5 Sr at 2.44 to 3.27 Å"}, "shortest_distances_of_other_pairs_Å": {"Sr–Al": 3.24, "Sr–Nb": 3.32, "Sr–Sr": 3.4, "Al–Nb": 3.87}, "lowest_mixture_of_other_formulas": [{"formula": "Sr2AlNbO6", "space_group": "Fm-3m", "share_of_atoms": 0.714, "formation_energy_eV_per_atom": -3.295, "structure_is_from": "the Materials Project"}, {"formula": "SrO", "space_group": "Fm-3m", "share_of_atoms": 0.286, "formation_energy_eV_per_atom": -2.976, "structure_is_from": "the Materials Project"}], "energy_above_that_mixture_meV_per_atom": 5}, "structure": {"cell": {"a": 7.175, "b": 5.821, "c": 19.715, "beta": 97.55}, "sites": [["Sr", "4e", 0.0019, 0.2499, 0.3651], ["Sr", "4e", 0.2115, 0.2205, 0.5463], ["Sr", "4e", 0.3611, 0.7162, 0.7906], ["Sr", "4e", 0.4738, 0.7516, 0.0966], ["Al", "4e", 0.2321, 0.7163, 0.4428], ["Nb", "4e", 0.1609, 0.2406, 0.7111], ["O", "4e", 0.0026, 0.5108, 0.7442], ["O", "4e", 0.049, 0.7099, 0.8747], ["O", "4e", 0.1604, 0.699, 0.0219], ["O", "4e", 0.2526, 0.0844, 0.9431], ["O", "4e", 0.2885, 0.0333, 0.1617], ["O", "4e", 0.2964, 0.5097, 0.1786], ["O", "4e", 0.3212, 0.2239, 0.2948], ["O", "4e", 0.439, 0.6589, 0.9216]], "relaxed_in": "r²SCAN", "before_relaxation": {"source": "a calculated one from the Materials Project", "space_group": "P2_1/c", "cell": {"a": 7.257, "b": 5.897, "c": 19.935, "beta": 97.52}, "sites": [["Sr", "4e", 0.0011, 0.2494, 0.365], ["Sr", "4e", 0.2119, 0.22, 0.5461], ["Sr", "4e", 0.3596, 0.715, 0.791], ["Sr", "4e", 0.4753, 0.7494, 0.097], ["Al", "4e", 0.2331, 0.7151, 0.4429], ["Nb", "4e", 0.1613, 0.2418, 0.7107], ["O", "4e", 0.0019, 0.5124, 0.7438], ["O", "4e", 0.0494, 0.7092, 0.8754], ["O", "4e", 0.1642, 0.6976, 0.022], ["O", "4e", 0.2517, 0.0854, 0.943], ["O", "4e", 0.2878, 0.0312, 0.1606], ["O", "4e", 0.2968, 0.51, 0.1784], ["O", "4e", 0.3226, 0.22, 0.2946], ["O", "4e", 0.4391, 0.6609, 0.9209]]}}, "notes_on_the_results": {"notes": ["Through its 6 to 11 O, each Sr shares faces with 3 to 7 Sr and 0 to 4 Nb, edges with 2 to 3 Sr, 0 to 1 Al and 0 to 1 Nb, and corners with 3 to 10 Sr, 0 to 3 Al and 0 to 3 Nb. Through its 4 O, Al shares edges with 2 Sr, and corners with 9 Sr and 1 Nb. Through its 6 O, Nb shares faces with 7 Sr, an edge with 1 Sr, and corners with 3 Sr, 1 Al and 2 Nb (Nb–O–Nb 171°).", "The relaxed crystal is itself among the listed phases, one from the Materials Project, and the Materials Project or the COD lists a sample in its space group.", "No moments survive from a start with parallel spins.", "The band gap is indirect, from Γ to the zone-boundary point k = (0.5, 0, 0). The least direct gap lies at Γ. Here k is in the reciprocal axes of the conventional cell."]}, "run_times": {"relaxation_and_ground_state": ["The learned potential PET-MAD, first guess at the structure, which DFT may not use (56 atoms): 17 s on 4 vCPUs (Intel Xeon).", "r²SCAN single point, 2 runs (56 atoms): 20 s (12 k-points, spin-polarised) and 28 s (60 k-points) on 16 vCPUs (AMD EPYC).", "r²SCAN relaxation (56 atoms, 12 k-points, 7 steps): 26 s on 16 vCPUs (AMD EPYC).", "r²SCAN single point with band energies, 2 runs (56 atoms, 12 k-points): 29 s (bands at 23 k-points) and 37 s (bands at 38 k-points) on 16 vCPUs (AMD EPYC).", "Together these used 38 vCPU-minutes."]}}